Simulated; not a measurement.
{"formula": "Ba(BF4)2", "space_group": "C2/m", "property": "point defect", "of": {"defect": "Na on Ba's site"}, "method": {"name": "HSE06 supercell at one k-point, with the atoms held where r²SCAN left them after a search in PBEsol, and corrected for its size", "program": "VASP 6.6.1, with our DFT code for the band gap and the permittivities, and pydefect 0.10.1 for the correction", "known_error": "Only two deep acceptors' levels were checked, which were 0.06 and 0.13 eV deeper than measured; it binds localised holes less deeply than our study in r²SCAN, by up to 2 eV in the widest gaps."}, "notes": ["Charges from +1 to −1 were calculated, in a supercell of 55 atoms whose images lie 9.5 Å apart. There, at one mean-value k-point, away from Γ, VASP relaxed nine defect structures with PBEsol, and then, with r²SCAN, the best at each charge that the defect held. A relaxation stops, often at its first step in the second functional, once it is predicted to gain under 4 meV more in the first or 8 meV in the second, and that gain is counted. One that runs out of steps may have up to 50 meV left. The size correction (after Kumagai and Oba) uses a static permittivity of 5.1 to 7.6 by axis.", "Only the nearest neighbours are listed, so longer bonds may be left out.", "The remaining notes are on the crystal's structure and ground state.", "The gap of a halide in r²SCAN is typically 25 to 35% too narrow, by our tests."], "caution": "Some of these results are doubtful; see the notes after them.", "structure": {"cell": {"a": 12.531, "b": 5.024, "c": 4.746, "beta": 111.95}, "sites": [["Ba", "2a", 0, 0, 0], ["B", "4i", 0.3481, 0, 0.2873], ["F", "4i", 0.2293, 0, 0.1421], ["F", "4i", 0.4004, 0, 0.0686], ["F", "8j", 0.1153, 0.2711, 0.5345]], "relaxed_in": "r²SCAN", "starting_structure": "a measured one from the Crystallography Open Database"}, "values": {"host_band_gap_eV": 10.63, "stable_charges": [0, -1], "further_charges_may_be_stable": true, "transition_levels": [{"charges": "0/-1", "above_valence_band_eV": 1.08, "below_conduction_band_eV": 9.54}]}, "ground_state": {"method": "r²SCAN", "program": "our DFT code", "energy_above_hull_meV_per_atom": 0, "magnetic_order": "none"}, "notes_on_the_results": {"notes": ["VASP then ran HSE06 on two of the defect's structures and on the perfect cell, with the atoms held. Those are the states that were stable in r²SCAN or might become so, and the hybrid hasn't tested any other charge. The valence-band top is the perfect cell's highest level, moved by r²SCAN's step from its k-point to the true top, and the gap of 10.6 eV is HSE06's by our DFT code.", "As the Fermi level rises through the gap, the defect's charge goes from 0 to −1. (0/−1) lies 1.08 eV above the valence-band top and 9.54 eV below the conduction-band bottom. No positive state was found to be stable in the gap (but no starting structure put a second hole into the first one's distortion).", "Counting from the valence-band top, the study from r²SCAN's energies, in the same gap, has (0/−1) at 3.17 eV. That study's energy at a charge of 0 isn't plain r²SCAN's, whose self-interaction tends to spread a carrier. The trapped hole's energy is taken from its orbital, as calculated in the same structure without that carrier.", "At a charge of −1, it has 6 F at 2.38 to 2.80 Å, where Ba had 10 F at 2.69 to 2.88 Å (of which 4 F are now 3.07 to 3.53 Å away), and lies 0.6 Å off the site. At a charge of 0, with one unpaired electron and 90% of the atoms' spin on one F, it has 6 F at 2.28 to 2.56 Å, where Ba had 10 F at 2.69 to 2.88 Å (of which 4 F are now 3.28 to 3.55 Å away), and lies 0.9 Å off the site, and one F atom has moved 1.2 Å towards the defect's site.", "At a charge of 0, HSE06 leaves a force of 0.8 eV/Å, net of any in the perfect cell, on an atom, so that state might gain up to some tenths of an eV by relaxing. With self-interaction taken out, the study in r²SCAN traps a hole 3.17 eV from the valence-band top, at a charge of 0. Methods can differ by half an eV or more on such a carrier, even on one structure.", "HSE06 often makes so wide a gap too narrow, by a few tenths of an eV or, in the widest, by over 2 eV, so levels may lie further from one edge or both than is given, and one just inside the true gap may be missed."]}, "run_times": {"this_property": ["Our DFT code, r²SCAN single point (11 atoms, 64 k-points): 7 s on 4 vCPUs (AMD EPYC).", "Our DFT code, HSE06 single point with band energies (11 atoms, 32 k-points, bands at 1 k-point): 20 s on 16 vCPUs (AMD EPYC).", "Our DFT code, r²SCAN single point with band energies (11 atoms, 147 k-points, bands at 4 k-points): 12 s on 4 vCPUs (AMD EPYC).", "Our DFT code, r²SCAN DFPT Γ-point phonons, permittivity and Born charges with their ground state (11 atoms, 64 k-points, further k-points of its own for the field's response): 14 s on 16 vCPUs (AMD EPYC).", "pydefect, finite-size charge corrections, 24 runs: 2 to 3 s each on 4 vCPUs, summing to 53 s.", "Its runs, timed or not, include those on the perfect crystal, and the semilocal search for the defect's structures."]}}